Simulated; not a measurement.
{"formula": "ScIr", "space_group": "Pm-3m", "property": "relaxed structure and ground state", "method": {"name": "vdW-DF3-opt2", "program": "VASP 6.6.1", "in_general": "The crystal is relaxed with density functional theory in VASP, a plane-wave PAW code, using vdW-DF3-opt2, a nonlocal van der Waals functional, with spin. DFT starts from a learned potential's guess (PET-MAD or PET-OMat) where that lies near the starting structure, and from the starting structure too where the guess goes far. A few collinear magnetic orders are tried wherever a moment survives, and the relaxation keeps the starting symmetry unless such an order lowers it. All this is at 0 K, for perfectly ordered crystals, without zero-point energy, spin–orbit coupling or a Hubbard U. VASP gives the energies, forces and stresses, and our own optimiser moves the atoms and the cell, with the stress corrected for the finite cutoff."}, "structure": {"cell": {"a": 3.204}, "sites": [["Sc", "1a", 0, 0, 0], ["Ir", "1b", 0.5, 0.5, 0.5]], "relaxed_in": "vdW-DF3-opt2", "starting_structure": "a measured one from the Crystallography Open Database", "before_relaxation": {"space_group": "Pm-3m", "cell": {"a": 3.206}, "sites": [["Sc", "1a", 0, 0, 0], ["Ir", "1b", 0.5, 0.5, 0.5]]}}, "values": {"volume_Å3_per_atom": 16.44, "density_g_per_cm3": 11.98, "formation_energy_eV_per_atom": -1.065, "band_gap_eV": 0.0, "magnetic_order": "none"}, "measured": ["Measured at an unlisted temperature: a = 3.206 Å (Transactions of the Metallurgical Society of AIME 224, 1082, 1962; COD 1537629). The relaxed volume is 0.2% smaller."], "notes_on_the_results": {"notes": ["Relaxed ScIr: space group Pm-3m, 2 atoms in the primitive cell, 16.44 Å³ per atom, 11.98 g/cm³", "Neighbours: Sc has 8 Ir at 2.77 Å and 6 Sc at 3.20 Å. Ir has 8 Sc at 2.77 Å and 6 Ir at 3.20 Å.", "Formation energy: −1.065 eV per atom, from hcp Sc (space group P6_3/mmc) and fcc Ir (space group Fm-3m).", "Magnetism: no moments. No lower state came from starting with parallel spins.", "Band gap (vdW-DF3-opt2): none, as the valence and conduction bands overlap, by at least 0.58 eV. The density of states at the Fermi level, averaged over about 0.1 eV, is 0.24 per eV per atom."]}, "run_times": {"this_calculation": ["VASP, vdW-DF3-opt2 single point, 3 runs (2 atoms, light settings): from 13 s (1,372 k-points) to 22 s (1,372 k-points, spin-polarised) on 16 vCPUs (AMD EPYC), summing to 55 s.", "The learned potential PET-OMat, finite-difference Hessian to precondition DFT's relaxation, 2 runs (2 atoms): 4 s each on 4 vCPUs (AMD EPYC).", "VASP, vdW-DF3-opt2 relaxation, 2 runs (2 atoms, 3 steps): 41 s (1,372 k-points) and 41 s (3,456 k-points) on 16 vCPUs.", "VASP, vdW-DF3-opt2 single point with band energies (2 atoms, 1,372 k-points, bands at 521 k-points): 36 s on 16 vCPUs (Intel Xeon).", "Together these used 47 vCPU-minutes."]}}